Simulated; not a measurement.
{"title": "HF breaking the Ge–Si dimer bond of (*Ge)(*Si)(*SiH)GeH, on Si₀.₅Ge₀.₅(100)-(2×1), with one H on each dimer atom, at site 5", "sort": "cleavage of a dimer bond", "process": "chemical etching, by neutral molecules or atoms in a vacuum, with no ions, light or solvent", "equation": "(*Ge)(*Si)(*SiH)GeH + HF(g) → (*Ge)(*Si)GeHF + *SiH₂", "notation": "A star marks an atom that is bound to the rest of the solid, a dot a dangling bond, and (g) one molecule or atom in the gas.", "surface": "Si₀.₅Ge₀.₅(100)-(2×1), with one H on each dimer atom.", "molecules": ["HF, hydrogen fluoride"], "series": [{"series": "A molecule breaks one of a surface atom's bonds (the proton's relay: none; the surface: Si₀.₅Ge₀.₅(100)-(2×1), with one H on each dimer atom; the site: 5; the bond: to *SiH (a dimer bond); the atom's end groups: H; the atom's bonds to the solid: 3)", "what_changes": "the etchant", "here": "HF"}, {"series": "A molecule breaks one of a surface atom's bonds (the etchant: HF; the proton's relay: none; the surface: Si₀.₅Ge₀.₅(100)-(2×1), with one H on each dimer atom; the site: 5; the atom's end groups: H; the atom's bonds to the solid: 3; the kind of bond: one to the solid)", "what_changes": "the bond", "here": "to *SiH (a dimer bond)"}, {"series": "A molecule breaks one of a surface atom's bonds (the etchant: HF; the proton's relay: none; the surface: Si₀.₅Ge₀.₅(100)-(2×1), with one H on each dimer atom; the site: 5; the bond: to *SiH (a dimer bond); the atom's bonds to the solid: 3)", "what_changes": "the atom's end groups", "here": "H"}, {"series": "A molecule breaks one of a surface atom's bonds (the etchant: HF; the proton's relay: none; the atom's end groups: H; the atom's bonds to the solid: 3; the kind of bond: one to the solid)", "what_changes": "the surface and its site, and where an atom has unlike bonds the one that breaks", "here": "Si₀.₅Ge₀.₅(100)-(2×1), with one H on each dimer atom; site 5; (*Ge)(*Si)(*SiH)GeH; bond to *SiH (a dimer bond)"}], "method": {"slab": "The slab was cut from the bulk crystal, with 7 atomic layers and an H-capped back. The lowest 2 layers and their H are held. For this record DFT relaxed all but the 32 held atoms of the slab's 80 (Ge₂₈Si₂₈H₂₄), in a periodic cell of 11.07 by 11.07 Å at 90° (1.22 nm²) that is 25 Å high. The cell's sides and the held atoms' places were set beforehand, with our DFT code, another plane-wave PAW code.", "dft": "Plane-wave PAW DFT in VASP 6.6.1, with a cutoff of 500 eV, a 2×2 mesh of k-points shifted from Γ by 0.5 and 0.5 of a step, Gaussian smearing of 0.01 eV and a dipole correction. Each gas is one molecule in a box, at the same cutoff. The PAW datasets are VASP's F_GW_new, Ge_GW, Ge_d, H_GW and Si, whose projectors are applied in real space on slabs. Of an element's two, the one with the d shell as valence is for its atoms in the bonds that the search named, those that leave, those bound to N, O or F before the step, and a gas's. Structures were converged on r²SCAN+rVV10's own forces, to 0.03 eV/Å unless a doubt says otherwise, by our optimiser, in which a learned potential only chooses the next point. A few later relaxations took BFGS steps instead. Each energy is then a single point from a fresh start, with its total moment held at a whole number. Where a closed shell on a slab had orbitals that polarise easily, or a narrow gap, a start with opposed moments was tried too, and a triplet if that won, if the gap was narrow or, in r²SCAN+rVV10, if one atom had filled and empty levels close together. A molecule with a small gap was tried at other total moments. Other methods began from r²SCAN+rVV10's moments, and on a slab kept an open shell's total. The lowest state is given, and that search can miss a lower one. The values in HSE06-D3(BJ), rev-vdW-DF2 and RPBE are such single points on r²SCAN+rVV10's structures, and not those methods' own minima or saddles. RPBE has no dispersion term, so can put a state that dispersion binds, as it does a large adsorbed molecule, far too high. Short launches in RPBE start each run, seed its spins, and print the charges of r²SCAN+rVV10's orbitals, which they then hold still. Their energies and forces, of which VASP can warn, aren't used. HSE06's exact exchange is on VASP's coarser grid (PRECFOCK = Fast), which by an estimate puts about 1% of such cases off by 0.02 to 0.05 eV, or over 10% of a small value.", "search": "Paths were searched with the potential PET-MAD (PET-MAD-S 1.6, learned from r²SCAN without spin), with D3(BJ) added. From 1 choice of reacting atoms it relaxed 103 poses with the bonds half made, tried to climb from 9 of them to saddles, and drove the bonds from 10 other starts, and found 11 paths, repeats included. 2 of the lowest paths were then tried in DFT. The record gives one that runs downhill from the gas if there is one, and otherwise the lowest, preferring those without side reactions. Each saddle has a negative curvature in DFT, and was followed down on both sides. A lower path, or another reaction altogether, may exist. Any barrier between the gas and the path's start wasn't searched for in DFT. Beside those counts, a second search from 28 new starts, with another learned potential, offered DFT one further path. The lowest product was also sought by a second search, from new starts. DFT also relaxed an adsorbed form that an earlier search had met on this surface, for this step or another. That gave the adsorbed complex.", "clusters": "A value “on a cluster” is the slab's in HSE06-D3(BJ), plus the named method's less HSE06-D3(BJ)'s on H15FGe3Si6, which is cut from each structure around the reacting atoms, with H on its 12 cut bonds. A gas is its own cluster. Those runs are PySCF's, all-electron and scalar-relativistic (X2C), with density fitting and no counterpoise correction. The functionals are in x2c-TZVPPall with added diffuse functions, and the VV10 and rVV10 terms are evaluated on densities that were converged without them. Whatever the cluster leaves out, such as most of a molecule's binding by dispersion, stays the hybrid's. As a test of the cut, the change from r²SCAN+rVV10 to HSE06-D3(BJ) in the barrier differs by 0.03 eV between cluster and slab, or 2% of that value. In six steps of deposition, ωB97M-V's values on a cluster lay a mean 0.07 eV (6%) from its values on the whole slab in our DFT code, mostly binding more, and 0.19 eV (25%) for one adsorption.", "zero_point_terms": "They are harmonic, from the vibrations of 10 atoms at and around the reacting bonds, with all the others held. DFT's are from central differences of 0.03 Å, which soften the turning of an X–H, so that a free H₂'s or HF's reads up to about 200i cm⁻¹. "}, "known_errors": ["Where 17 saddles from the same search were set against experiments, mostly for small molecules on silicon and metals, r²SCAN+rVV10's energy from the gas was off by 0.38 eV on average (70% of their mean size), and too low in 16. Against seven measured activation energies of eliminations from silanes, halodisilanes and germanes in the gas, r²SCAN+rVV10 with zero-point terms was off by 0.18 eV on average (8%), and missed our mark on the changes between like reactions (0.28 eV off, or about 100% of their mean size). On those molecules ωB97M-V (7%) and CCSD(T) (5%) met our marks. The highest step of one atom's removal didn't predict the measured activation energies of eight whole etches of Si and SiO₂, and missed our mark. Three of those, all by halogens or their atoms, had a stage for which no path to a stable product was found, and the other five were off by 0.8 eV on average (about 80%). These checks, and any counts of repeated searches, are from calculations in our DFT code, another code. The quickest 26 of 28 steps that were searched afresh in both codes had the same sort of outcome, though in one a search found only a part of the path. Their r²SCAN+rVV10 barriers and other energies differed by a mean 0.018 eV (under 2%), and by at most 0.05 eV but for two reaction energies (0.13 and 0.28 eV), whose searches probably found different products. The other 2 weren't compared.", "In a random 44 steps with a whole barrier, a harder search from another seed moved that by a mean 0.04 eV (3%), and lowered no highest saddle by over 0.05 eV, but in two it found only a barrier 0.3 or 0.5 eV (5 or 48%) higher. Of eight with a partial or stray path, it lowered one by 1.05 eV (75% of those barriers' mean). Of 11 with no barrier, it gave a saddle in one. ", "Energies are electronic ones, extrapolated to no smearing, with no zero-point, thermal or entropy terms and no spin–orbit coupling. They hold for this slab and coverage, and the slab's size wasn't varied for this case."], "doubts": ["The alloy is one random arrangement, with each layer half Ge and every dimer Si–Ge, whereas Ge gathers at a real face."], "reacting_bonds": {"mechanism_searched": "The reacting Ge atom gains F, and the Si atom from which it parts gains H.", "site_and_mechanism": "directly", "bonds_to_form": ["Ge54–F81", "Si55–H82"], "bonds_to_break": ["F81–H82", "Ge54–Si55"]}, "outcome": "One saddle was found on the path.", "values": [{"quantity": "barrier", "definition": "The energy of the saddle less that of the adsorbed complex. The path itself starts 0.07 eV above the latter, and no barrier between those two was calculated.", "eV": {"r²SCAN+rVV10": 1.57, "HSE06-D3(BJ)": 1.62, "rev-vdW-DF2": 1.41, "RPBE": 1.45, "ωB97M-V on a cluster": 1.72}, "agreement": "The slab's 3 methods with dispersion span 0.21 eV, or 13% of r²SCAN+rVV10's value.", "zero_point_term_to_add_eV": {"r²SCAN+rVV10": -0.07}}, {"quantity": "saddle's energy from the gas", "definition": "The energy of the saddle less that of the reactants apart. It's negative where the saddle lies below the gas's level.", "eV": {"r²SCAN+rVV10": 1.33, "HSE06-D3(BJ)": 1.42, "rev-vdW-DF2": 1.21, "RPBE": 1.48, "ωB97M-V on a cluster": 1.52}, "agreement": "The slab's 3 methods with dispersion agree on the sign, and span 0.21 eV, or 16% of r²SCAN+rVV10's value. RPBE, without dispersion, has the same sign as r²SCAN+rVV10.", "zero_point_term_to_add_eV": {"r²SCAN+rVV10": -0.03}}, {"quantity": "reverse barrier", "definition": "The energy of the saddle less that of the path's end.", "eV": {"r²SCAN+rVV10": 1.81, "HSE06-D3(BJ)": 1.76, "rev-vdW-DF2": 1.64, "RPBE": 1.6, "ωB97M-V on a cluster": 2.0}, "agreement": "The slab's 3 methods with dispersion span 0.17 eV, or 9% of r²SCAN+rVV10's value.", "zero_point_term_to_add_eV": {"r²SCAN+rVV10": -0.04}}, {"quantity": "largest rise", "definition": "Each method's own largest rise from one state to a later one, between the reactants and the products, among the states that it calculated. In r²SCAN+rVV10 it's from the adsorbed complex to the saddle.", "eV": {"r²SCAN+rVV10": 1.57, "HSE06-D3(BJ)": 1.62, "rev-vdW-DF2": 1.41, "RPBE": 1.48, "ωB97M-V on a cluster": 1.72}, "agreement": "The slab's 3 methods with dispersion span 0.21 eV, or 13% of r²SCAN+rVV10's value.", "zero_point_term_to_add_eV": {"r²SCAN+rVV10": -0.07}}, {"quantity": "adsorption energy", "definition": "The energy of the adsorbed complex less that of the reactants apart. It's negative where the gas binds, before it reacts. Only places near the reacting sites were searched.", "eV": {"r²SCAN+rVV10": -0.24, "HSE06-D3(BJ)": -0.19, "rev-vdW-DF2": -0.2, "RPBE": 0.03, "ωB97M-V on a cluster": -0.2}, "agreement": "The slab's 3 methods with dispersion agree on the sign, and span 0.05 eV, or 21% of r²SCAN+rVV10's value.", "zero_point_term_to_add_eV": {"r²SCAN+rVV10": 0.05}}, {"quantity": "reaction energy", "definition": "The energy of the path's end less that of the reactants apart. It's negative where the step releases energy. The product is the minimum in which this path ends, and may not be the lowest.", "eV": {"r²SCAN+rVV10": -0.48, "HSE06-D3(BJ)": -0.34, "rev-vdW-DF2": -0.43, "RPBE": -0.12, "ωB97M-V on a cluster": -0.48}, "agreement": "The slab's 3 methods with dispersion agree on the sign, and span 0.14 eV, or 29% of r²SCAN+rVV10's value. RPBE, without dispersion, has the same sign as r²SCAN+rVV10.", "zero_point_term_to_add_eV": {"r²SCAN+rVV10": 0.02}}, {"quantity": "reaction energy to the lowest product found", "definition": "The same equation's energy, to the lowest product found, which was built from another form of it by exchanging the places of unlike groups on one or two atoms, and relaxed by DFT. No path to that product was calculated. This case's series take this value. Its route or site: directly. In it Ge54 is bonded to H78, F81, Si43 and Ge46; Si55 is bonded to H82, H79, Si47 and Si48; F81 is bonded to Ge54; H82 is bonded to Si55.", "eV": {"r²SCAN+rVV10": -0.58, "HSE06-D3(BJ)": -0.41, "rev-vdW-DF2": -0.51, "RPBE": -0.12}, "agreement": "The slab's 3 methods with dispersion agree on the sign, and span 0.17 eV, or 29% of r²SCAN+rVV10's value. RPBE, without dispersion, has the same sign as r²SCAN+rVV10."}], "rate_constants": {"about": "log₁₀ of rates in s⁻¹ over one saddle at one site, by harmonic transition-state theory. Each takes its method's energies, and r²SCAN+rVV10's quantum vibrations of the atoms that the zero-point terms cover, with those under 50 cm⁻¹ raised to that. The spread is that of the methods with dispersion. It isn't the whole error, since tunnelling, other paths, anharmonic motion and the other atoms' entropy are left out. None is given where a barrier is too low for the theory, or from a molecule that the method binds by under 3kT. They haven't been checked against measurements, and aren't rates of growth or etching.", "tables": [{"of": "From the gas over the saddle. It's for a free site and an ideal gas at 1 Torr, and holds while adsorbed molecules mostly desorb again. None is given where they would mostly fill the site.", "rates": [{"celsius": 25, "log10_per_second": {"r²SCAN+rVV10": -18.4, "HSE06-D3(BJ)": -19.9, "rev-vdW-DF2": -16.3, "RPBE": -21.0, "ωB97M-V on a cluster": -21.6}, "spread_in_decades": 5.3}, {"celsius": 250, "log10_per_second": {"r²SCAN+rVV10": -9.0, "HSE06-D3(BJ)": -9.8, "rev-vdW-DF2": -7.8, "RPBE": -10.4, "ωB97M-V on a cluster": -10.8}, "spread_in_decades": 3.0}, {"celsius": 600, "log10_per_second": {"r²SCAN+rVV10": -3.9, "HSE06-D3(BJ)": -4.4, "rev-vdW-DF2": -3.1, "RPBE": -4.7, "ωB97M-V on a cluster": -5.0}, "spread_in_decades": 1.9}]}, {"of": "From the adsorbed complex over the saddle. The molecule can desorb instead, so this doesn't rank gases by how readily they react.", "rates": [{"celsius": 25, "log10_per_second": {"r²SCAN+rVV10": -12.8, "HSE06-D3(BJ)": -13.6, "rev-vdW-DF2": -10.1, "RPBE": null, "ωB97M-V on a cluster": -15.4}, "spread_in_decades": 5.3}, {"celsius": 250, "log10_per_second": {"r²SCAN+rVV10": -2.0, "HSE06-D3(BJ)": -2.5, "rev-vdW-DF2": -0.5, "RPBE": null, "ωB97M-V on a cluster": -3.4}, "spread_in_decades": 2.9}]}, {"of": "Backwards from the path's end over the saddle.", "rates": [{"celsius": 25, "log10_per_second": {"r²SCAN+rVV10": -17.1, "HSE06-D3(BJ)": -16.3, "rev-vdW-DF2": -14.2, "RPBE": -13.6, "ωB97M-V on a cluster": -20.4}, "spread_in_decades": 6.2}, {"celsius": 250, "log10_per_second": {"r²SCAN+rVV10": -4.1, "HSE06-D3(BJ)": -3.6, "rev-vdW-DF2": -2.5, "RPBE": -2.1, "ωB97M-V on a cluster": -6.0}, "spread_in_decades": 3.5}, {"celsius": 600, "log10_per_second": {"r²SCAN+rVV10": 2.8, "HSE06-D3(BJ)": 3.1, "rev-vdW-DF2": 3.8, "RPBE": 4.0, "ωB97M-V on a cluster": 1.7}, "spread_in_decades": 2.1}]}]}, "states": {"about": "All of these are r²SCAN+rVV10's, unless a key names another method. An atom's number is its place in the cell, and a bonded neighbour is any atom within about 1.3 times the sum of the covalent radii, which at a saddle can be a mere contact. Energies count from the surface before the step, with any arriving gas far away. An imaginary wavenumber is from DFT's curvature along a direction that the optimiser's model gave, so its size is roughly a lower limit. Stiff vibrations are the harmonic ones above 1300 cm⁻¹, of the atoms around the reacting bonds alone. A slab's gap and edges are those of the whole thin slab at its k-points, surface states and underside included, so they aren't the material's own. Those points omit Γ, so they can overstate even the slab's gap, and serve only to compare states. Where a molecule has no bound empty level, its LUMO is a state of its box. The dipole is the whole cell's, and is positive where its positive end is on top. Bader's charges are left out where their basins were doubtful, and on a slab with covalent bonds between like atoms, where their signs can mislead. Hirshfeld's are on another scale, and are usually several times smaller. ", "in_order": [{"state": "the surface before the step", "is": "a minimum", "lengths_Å": {"Ge54–Si55": 2.46}, "stiff_vibrations_per_cm": [2058, 2155], "bonded_neighbours_Å": {"Ge54": "H78 1.54, Si43 2.40, Si55 2.46, Ge46 2.44", "Si55": "H79 1.49, Si47 2.35, Si48 2.36, Ge54 2.46"}, "hirshfeld_charges_e": {"Ge54": 0.06, "Si55": 0.07}, "gap_eV": {"r²SCAN+rVV10": 1.68, "HSE06-D3(BJ)": 2.07}, "band_edges_from_the_vacuum_eV": {"r²SCAN+rVV10": {"highest_filled": -5.06, "lowest_empty": -3.38}, "HSE06-D3(BJ)": {"highest_filled": -5.26, "lowest_empty": -3.19}}, "dipole_e_Å": 0.01}, {"state": "the arriving gas", "is": "a molecule of HF", "lengths_Å": {"F81–H82": 0.92}, "stiff_vibrations_per_cm": [4055], "bonded_neighbours_Å": {"F81": "H82 0.92", "H82": "F81 0.92"}, "hirshfeld_charges_e": {"F81": -0.22, "H82": 0.22}, "homo_lumo_gap_eV": {"r²SCAN+rVV10": 9.72, "HSE06-D3(BJ)": 10.73}}, {"state": "the adsorbed complex", "is": "a minimum off the path, the lowest that was found with the gas whole, which may lie at another site", "energy_eV": -0.24, "lengths_Å": {"F81–H82": 0.93, "H82–H75": 1.76, "H82–Si51": 2.69}, "stiff_vibrations_per_cm": [2068, 2155, 3779], "bonded_neighbours_Å": {"Si51": "H75 1.51, Si43 2.34, Ge44 2.39, Ge56 2.45", "H75": "Si51 1.51", "F81": "H82 0.93", "H82": "F81 0.93"}, "hirshfeld_charges_e": {"Si51": 0.07, "H75": -0.07, "F81": -0.18, "H82": 0.15}, "gap_eV": {"r²SCAN+rVV10": 1.68, "HSE06-D3(BJ)": 2.07}, "dipole_e_Å": -0.02}, {"state": "the path's start", "is": "a minimum", "energy_eV": -0.17, "lengths_Å": {"Ge54–F81": 3.51, "Si55–H82": 2.71, "F81–H82": 0.93, "Ge54–Si55": 2.46}}, {"state": "the saddle", "is": "a saddle", "energy_eV": 1.33, "lengths_Å": {"Ge54–F81": 2.25, "Si55–H82": 2.02, "F81–H82": 1.02, "Ge54–Si55": 3.32}, "angles_deg": {"H82–F81–Ge54": 82, "Si55–Ge54–F81": 63, "F81–H82–Si55": 171, "Ge54–Si55–H82": 44}, "imaginary_wavenumber_per_cm": 255, "stiff_vibrations_per_cm": [2036, 2088, 2166], "bonded_neighbours_Å": {"Ge54": "H78 1.54, F81 2.25, Si43 2.38, Ge46 2.43", "Si55": "H79 1.51, Si47 2.34, Si48 2.34", "F81": "H82 1.02, Ge54 2.25", "H82": "F81 1.02"}, "hirshfeld_charges_e": {"Ge54": 0.18, "Si55": 0.01, "F81": -0.16, "H82": 0.07}, "gap_eV": {"r²SCAN+rVV10": 1.44, "HSE06-D3(BJ)": 1.88}, "dipole_e_Å": -0.14}, {"state": "the path's end", "is": "a minimum", "energy_eV": -0.48, "lengths_Å": {"Ge54–F81": 1.77, "Si55–H82": 1.48, "F81–H82": 2.36, "Ge54–Si55": 4.32}, "stiff_vibrations_per_cm": [2051, 2153, 2229], "bonded_neighbours_Å": {"Ge54": "H78 1.54, F81 1.77, Si43 2.39, Ge46 2.43", "Si55": "H82 1.48, H79 1.49, Si47 2.35, Si48 2.36", "F81": "Ge54 1.77", "H82": "Si55 1.48"}, "hirshfeld_charges_e": {"Ge54": 0.23, "Si55": 0.12, "F81": -0.24, "H82": -0.06}, "gap_eV": {"r²SCAN+rVV10": 1.75, "HSE06-D3(BJ)": 2.14}, "dipole_e_Å": -0.17}]}, "structures": {"about": "Positions in Å of the reacting groups and the atoms that hold them, with the vacuum along +z. The minima and saddles are r²SCAN+rVV10's. The slab is periodic in its plane, so two bonded atoms may be printed a cell apart.", "the path's start": "Si43 4.09 9.78 13.86; Ge46 1.28 6.98 13.93; Si47 -1.30 9.60 13.92; Si48 1.47 12.36 13.83; Ge54 2.28 8.86 15.13; Si55 0.52 10.58 15.05; H78 2.65 8.52 16.58; H79 0.17 10.99 16.46; F81 2.51 11.13 17.80; H82 1.65 11.07 17.46", "the saddle": "Si43 4.14 9.81 13.81; Ge46 1.25 6.94 13.91; Si47 -1.28 9.64 13.95; Si48 1.42 12.34 13.85; Ge54 2.74 8.41 15.14; Si55 0.37 10.73 15.19; H78 3.59 7.56 16.12; H79 -0.33 11.48 16.29; F81 2.33 9.41 17.10; H82 1.62 9.89 16.55", "the path's end": "Si43 4.14 9.76 13.84; Ge46 1.29 6.93 13.94; Si47 -1.33 9.65 13.94; Si48 1.41 12.39 13.84; Ge54 2.97 8.18 15.19; Si55 -0.11 11.20 15.20; H78 3.97 7.20 15.84; H79 -1.09 12.21 15.69; F81 2.25 8.97 16.59; H82 0.57 10.61 16.38"}, "run_times": ["search for the step's paths with the learned potential PET-MAD and D3(BJ) (82 atoms): 1,098 s on 16 vCPUs (AMD EPYC).", "starts for a second search with the learned potential PET-MAD and D3(BJ) (82 atoms): 214 s on 8 vCPUs (AMD EPYC).", "searches for saddles and their ends with a learned potential, and not DFT (82 atoms): 17 s on one shared H100.", "single points on a second search's paths with the learned potential PET-MAD and D3(BJ) (82 atoms): 23 s on 4 vCPUs (Intel Xeon).", "search for the lowest product with the learned potential PET-MAD and D3(BJ) (82 atoms): 195 s on 16 vCPUs (AMD EPYC).", "first guesses at the step's saddles with the learned potential PET-MAD and D3(BJ) (82 atoms): 246 s on 16 vCPUs (AMD EPYC).", "relaxations with a learned potential, and not DFT (82 atoms): 32 s on one shared H100.", "checks of the proposed structures with the learned potential PET-MAD and D3(BJ) (82 atoms): 22 s on 8 vCPUs (Intel Xeon).", "single points of a molecule or a capped cluster in HSE06-D3(BJ), ωB97M-V, r²SCAN+rVV10, in a triple-zeta basis, in PySCF, 4 runs (23 to 25 atoms): 215 to 271 s each on 16 vCPUs (AMD EPYC, Intel Xeon).", "single points of a molecule or a capped cluster in HSE06-D3(BJ), ωB97M-V, r²SCAN+rVV10, in a triple-zeta basis, in PySCF (2 atoms): 10 s on 8 vCPUs (AMD EPYC)."]}